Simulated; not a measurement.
{"formula": "K2NiZr2F12·6H2O", "space_group": "P2_1/c", "property": "electric field gradients and quadrupole couplings", "method": {"name": "r²SCAN+U (U = 2.4 eV on Ni)", "program": "our DFT code", "known_error": "In our tests on 74 crystals, none a known magnet or with a U, 83 quadrupole couplings lay typically 10% from the measured ones, but small ones can be far off, and in four salts with nearly degenerate d orbitals Fe's Mössbauer splittings were mostly 1.6 to 3 times too large."}, "notes": ["The gradients are for atoms at rest. Vzz is the tensor's principal value of largest size. A coupling is the size of eQVzz/h, for the isotope's tabulated quadrupole moment Q (Stone, IAEA, INDC(NDS)-0833, 2021). A site's number counts its element's sites in the structure's order.", "The gradient at Ni is less sure than the known error says. In our repeats of gradients over 0.3 × 10²¹ V/m² that passed our other checks, our DFT code's and VASP's sizes differed by over a quarter at 17 of 48 sites of Ni and 12 of 44 of Ir, against 4% of all others.", "The gradients are those of the magnetic state, whose order, uneven filling of the orbitals or slight distortion can give a site a gradient or an asymmetry that the structure's symmetry forbids. Where it makes a site's atoms differ, the largest is given. An NQR line leaves out the hyperfine field of that order, which would split it.", "Our tests had no ²H. Where water or a CH₃, NH₃ or NH₄ group turns, a measured coupling is an average, and can be far smaller.", "The remaining notes are on the crystal's structure and ground state.", "In our tests on five chlorides and bromides, the gap in r²SCAN with a U was up to 1.5 eV too narrow. We have tested no fluoride, whose gap may be several eV too narrow.", "r²SCAN+U can choose the wrong magnetic order, or give one to a crystal that really has none."], "caution": "Some of these results are doubtful; see the notes after them.", "values": {"sites": {"K": {"Vzz_1e21_V_per_m2": 1.18, "asymmetry": 0.61, "Vzz_axis": "at 60° to its shortest bond (to F)", "isotope": "39K", "quadrupole_coupling_size_MHz": 1.73, "highest_NQR_line_MHz": 0.915}, "Ni": {"Vzz_1e21_V_per_m2": 1.67, "asymmetry": 0.82, "isotope": "61Ni", "quadrupole_coupling_size_MHz": 6.54, "highest_NQR_line_MHz": 3.62}, "Zr": {"Vzz_1e21_V_per_m2": 5.97, "asymmetry": 0.84, "isotope": "91Zr", "quadrupole_coupling_size_MHz": 25.4, "highest_NQR_line_MHz": 6.89}, "O1": {"Vzz_1e21_V_per_m2": -14.0, "asymmetry": 0.67, "isotope": "17O", "quadrupole_coupling_size_MHz": 8.69, "highest_NQR_line_MHz": 2.43}, "O2": {"Vzz_1e21_V_per_m2": -12.2, "asymmetry": 0.84, "isotope": "17O", "quadrupole_coupling_size_MHz": 7.57, "highest_NQR_line_MHz": 2.06}, "O3": {"Vzz_1e21_V_per_m2": -12.0, "asymmetry": 0.79, "isotope": "17O", "quadrupole_coupling_size_MHz": 7.44, "highest_NQR_line_MHz": 2.04}, "H1": {"Vzz_1e21_V_per_m2": 3.52, "asymmetry": 0.1, "isotope": "2H", "quadrupole_coupling_size_MHz": 0.243, "highest_NQR_line_MHz": 0.188}, "H2": {"Vzz_1e21_V_per_m2": 3.64, "asymmetry": 0.12, "isotope": "2H", "quadrupole_coupling_size_MHz": 0.252, "highest_NQR_line_MHz": 0.196}, "H3": {"Vzz_1e21_V_per_m2": 3.5, "asymmetry": 0.12, "isotope": "2H", "quadrupole_coupling_size_MHz": 0.242, "highest_NQR_line_MHz": 0.189}, "H4": {"Vzz_1e21_V_per_m2": 3.5, "asymmetry": 0.1, "isotope": "2H", "quadrupole_coupling_size_MHz": 0.242, "highest_NQR_line_MHz": 0.188}, "H5": {"Vzz_1e21_V_per_m2": 3.47, "asymmetry": 0.1, "isotope": "2H", "quadrupole_coupling_size_MHz": 0.24, "highest_NQR_line_MHz": 0.186}, "H6": {"Vzz_1e21_V_per_m2": 3.33, "asymmetry": 0.1, "isotope": "2H", "quadrupole_coupling_size_MHz": 0.23, "highest_NQR_line_MHz": 0.179}, "F1": {"Vzz_1e21_V_per_m2": 4.77, "asymmetry": 0.17}, "F2": {"Vzz_1e21_V_per_m2": 2.3, "asymmetry": 0.58}, "F3": {"Vzz_1e21_V_per_m2": 4.18, "asymmetry": 0.99}, "F4": {"Vzz_1e21_V_per_m2": 4.61, "asymmetry": 0.89}, "F5": {"Vzz_1e21_V_per_m2": -4.33, "asymmetry": 0.95}, "F6": {"Vzz_1e21_V_per_m2": 1.54, "asymmetry": 0.8}}}, "structure": {"cell": {"a": 6.549, "b": 9.956, "c": 12.871, "beta": 113.65}, "sites": [["K", "4e", 0.3805, 0.2202, 0.4154], ["Ni", "2a", 0, 0, 0], ["Zr", "4e", 0.1879, 0.0147, 0.6479], ["O", "4e", 0.0841, 0.6172, 0.644], ["O", "4e", 0.1827, 0.6262, 0.4402], ["O", "4e", 0.2829, 0.1152, 0.0717], ["H", "4e", 0.0818, 0.6938, 0.3907], ["H", "4e", 0.1147, 0.5695, 0.7148], ["H", "4e", 0.1916, 0.6906, 0.66], ["H", "4e", 0.2375, 0.5734, 0.3926], ["H", "4e", 0.2672, 0.1814, 0.1242], ["H", "4e", 0.4141, 0.0613, 0.1167], ["F", "4e", 0.0324, 0.6166, 0.0054], ["F", "4e", 0.0782, 0.0328, 0.3176], ["F", "4e", 0.1568, 0.2126, 0.6901], ["F", "4e", 0.3489, 0.665, 0.1936], ["F", "4e", 0.3589, 0.0277, 0.8238], ["F", "4e", 0.4278, 0.0699, 0.6002]], "relaxed_in": "r²SCAN+U (U = 2.4 eV on Ni)", "starting_structure": "a measured one from the Crystallography Open Database"}, "ground_state": {"method": "r²SCAN+U", "program": "our DFT code", "energy_above_hull_meV_per_atom": 0, "magnetic_order": "ferromagnetic", "kind_of_order_is_decided_in_this_method": false}, "notes_on_the_results": {"notes": ["Where the asymmetry is near 1, Vzz's sign and axis say little.", "The remaining notes are on the crystal's structure and ground state.", "The magnetic order is undecided, since the lowest states are too close to rank with confidence."]}, "run_times": {"this_property": ["Our DFT code, r²SCAN+U single point with electric field gradients (70 atoms, 60 k-points, spin-polarised): 2.4 min on 16 vCPUs (AMD EPYC)."]}}